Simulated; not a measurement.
{"material": "amorphous As₂Te₃", "nominal_atomic_percent": {"As": 40.0, "Te": 60.0}, "how_its_cells_were_made": "A learned potential (a NEP) cooled 6 melts of about 100 atoms (starting temperature 1200 K) at 0.7 K/ps, under 0.3 GPa, and another, PET-MAD, annealed them. VASP, in r²SCAN+rVV10 without spin, then relaxed each glass's atoms and volume at 0 K. The melts were cooled under a load, which was chosen to bring six trial glasses near their measured densities. So fast a quench leaves more disorder than a real glass has, and the composition may really crystallise or unmix.", "cell": "Number 6 of 6. One cell's values scatter about the glass's.", "atoms_in_the_cell": {"As": 40, "Te": 60}, "structure": {"method": "A learned potential's quench, last relaxed in r²SCAN+rVV10 by our DFT code.", "cubic_cell_side_angstrom": 14.835, "positions_angstrom": {"As": [[0.79, 9.59, 7.55], [10.64, 14.1, 4.35], [1.76, 8.12, 10.59], [12.62, 5.81, 5.77], [6.99, 2.57, 9.81], [0.34, 14.79, 6.78], [6.68, 4.91, 5.59], [2.48, 10.48, 13.42], [7.96, 14.56, 8.19], [13.5, 10.73, 7.04], [1.91, 2.17, 11.4], [9.35, 7.26, 4.12], [14.62, 7.54, 9.23], [10.05, 10.85, 3.61], [13.04, 12.44, 12.46], [3.01, 10.2, 6.53], [9.95, 13.41, 0.94], [7.48, 0.82, 11.55], [11.43, 5.25, 2.59], [6.51, 13.91, 10.08], [2.14, 12.25, 11.75], [0.53, 9.23, 12.41], [0.55, 7.95, 5.66], [0.4, 13.6, 12.88], [6.76, 3.33, 2.52], [2.69, 9.82, 3.03], [2.91, 8.27, 4.96], [10.44, 5.12, 4.83], [13.86, 10.71, 10.93], [11.44, 3.62, 12.86], [12.51, 7.24, 12.82], [4.06, 8.77, 8.28], [7.25, 2.59, 4.87], [12.24, 8.75, 8.05], [13.56, 12.3, 8.95], [0.54, 12.64, 0.33], [1.62, 6.14, 12.1], [11.6, 12.56, 2.64], [7.67, 10.23, 8.48], [8.43, 11.45, 1.0]], "Te": [[1.1, 2.98, 13.77], [12.52, 4.31, 7.9], [10.0, 10.93, 13.18], [10.28, 11.88, 6.08], [11.79, 2.71, 1.92], [1.14, 13.29, 8.8], [6.82, 13.19, 6.26], [12.94, 5.21, 14.44], [12.04, 1.35, 5.11], [4.27, 6.61, 12.99], [5.02, 1.25, 5.24], [14.14, 14.68, 1.44], [11.56, 8.72, 3.68], [10.02, 5.37, 8.65], [3.86, 14.03, 12.68], [9.62, 8.54, 14.64], [5.67, 8.25, 0.79], [1.82, 0.86, 1.66], [5.36, 1.22, 1.75], [8.99, 5.96, 1.83], [6.58, 12.09, 2.89], [9.73, 12.98, 9.36], [13.2, 1.6, 12.94], [4.43, 0.41, 9.1], [2.69, 13.87, 3.74], [8.73, 0.13, 2.78], [7.1, 4.54, 11.46], [0.46, 12.57, 4.57], [4.76, 10.79, 9.81], [14.47, 7.52, 1.35], [4.67, 12.89, 0.26], [13.26, 11.1, 14.69], [6.79, 6.34, 9.23], [11.39, 9.62, 10.45], [9.92, 6.63, 12.66], [9.91, 2.53, 14.71], [3.65, 4.15, 14.57], [8.39, 8.74, 10.49], [0.08, 10.19, 2.94], [6.33, 8.52, 6.92], [7.1, 12.21, 13.72], [13.61, 5.7, 10.96], [1.06, 5.76, 2.89], [12.61, 0.07, 7.53], [9.97, 0.04, 11.41], [5.04, 4.69, 7.59], [4.75, 9.52, 12.37], [1.13, 6.08, 7.49], [2.58, 4.47, 10.29], [9.73, 9.2, 6.94], [4.18, 13.06, 7.37], [14.31, 1.83, 10.39], [3.01, 3.23, 5.14], [6.27, 9.36, 3.26], [1.57, 2.14, 7.56], [14.01, 4.1, 4.28], [5.61, 2.26, 13.95], [4.95, 5.01, 3.52], [2.83, 8.0, 1.1], [9.04, 2.8, 8.14]]}}, "density": {"method": "The volume that VASP's r²SCAN+rVV10 gave after the learned potential's quench.", "known_error": "It was about 4% under the measured density in 32 chalcogenide glasses and films.", "g_per_cm3": 5.42}, "thermal_conductivity": {"method": "Calculated by the harmonic theory of Allen and Feldman, in r²SCAN+rVV10 without spin, by our plane-wave PAW DFT code. That relaxed the cell's atoms again at its volume, to 0.003 eV/Å, and found its force constants by perturbation theory, at 300 eV and Γ. They were interpolated to 4×4×4 wavevectors. The long-ranged forces of the Born charges are left out in this cell, and the levels there are smeared by 0.05 eV. A mode's diffusivity sums its couplings to the others by the heat flux, and we gave that sum's delta function a Gaussian's standard deviation of 0.3 meV, which is four spacings of the lower half of the modes. The modes have Bose–Einstein statistics, and the structure is frozen at every temperature. Anharmonicity, the long free paths of sound waves, any electrons' heat and a film's interfaces are left out.", "known_error": "It usually reads low, and it failed its check on changes. For about 35 chalcogenide glasses and films at room temperature, it gave a median of about 0.75 of the measured value, and 0.6 to 1.15 for eight in ten. Most bulk selenides read about 0.7, as did Ge₂Sb₂Te₅, the best-measured film, while one laboratory's films and two Te-rich glasses mostly read high. It followed the changes among bulk Ge–Ga–Se glasses, but among like tellurides it did worse than assuming none. Other temperatures are unchecked, and many such glasses soften or crystallise below 600 K.", "cautions": ["Some of these results are doubtful; see the notes after them."], "at_300_k_w_per_m_k": 0.128, "along_x_y_and_z_at_300_k_w_per_m_k": [0.127, 0.128, 0.128], "by_temperature_w_per_m_k": {"100 K": 0.121, "150 K": 0.125, "200 K": 0.126, "250 K": 0.127, "300 K": 0.128, "400 K": 0.128, "500 K": 0.128, "600 K": 0.128}, "notes_on_the_results": {"cautions": ["In this cell, some interpolated modes away from Γ are imaginary, and are left out.", "Its response to a field was very uneven, or off by over 10% by the program's estimate, so it was run again without the field."]}}, "run_times": ["r²SCAN+rVV10 relaxation, perturbation theory with a field and Allen–Feldman sums in our DFT code (100 atoms): 3,119 s on 16 vCPUs (AMD EPYC).", "r²SCAN+rVV10 relaxation, perturbation theory and Allen–Feldman sums in our DFT code (100 atoms): 3,571 s on 16 vCPUs (AMD EPYC)."]}